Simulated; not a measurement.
{"formula": "Hf4Ir3Zn", "space_group": "I4/mmm", "property": "Bader charges", "method": {"name": "r²SCAN, with Bader's analysis of the density", "program": "our DFT code", "known_error": "In our tests on over 100 crystals, our DFT code's and VASP's mean charges of an element differed by 0.01 e in the median, and by about 0.3 e at most, in perchlorates, where our DFT code's match a calculation with all the electrons."}, "notes": ["Sites are numbered by element in the order of the structure's list, and are given only where an element's atoms differ by 0.05 e or more.", "A Bader charge is not an oxidation state: in a salt it's usually smaller, and in an alloy it also counts how the atoms share the space.", "Our own script averages the atoms' charges, and gives any maximum of the density on a bond between two like atoms of a non-metal or metalloid to those atoms.", "Electrons between the atoms, as in an electride, count as an atom's unless the density has a maximum there.", "The values leave out spin–orbit coupling."], "values": {"mean_charges_e": {"Hf": 1.7, "Ir": -2.15, "Zn": -0.36}, "charges_of_unlike_sites_e": {"Ir1": -2.48, "Ir2": -1.98}, "mean_basin_volumes_Å3": {"Hf": 13.1, "Ir": 25.1, "Zn": 15.1}}, "structure": {"cell": {"a": 4.639, "c": 13.271}, "sites": [["Hf", "8g", 0, 0.5, 0.1252], ["Ir", "2a", 0, 0, 0], ["Ir", "4e", 0, 0, 0.2748], ["Zn", "2b", 0, 0, 0.5]], "relaxed_in": "r²SCAN", "starting_structure": "a calculated one from the Alexandria database"}, "ground_state": {"method": "r²SCAN", "program": "our DFT code", "energy_above_hull_meV_per_atom": 64, "magnetic_order": "none"}, "run_times": {"this_property": ["Our DFT code, r²SCAN single point with Bader charges (8 atoms, 800 k-points): 37 s on 4 vCPUs (Intel Xeon)."]}}